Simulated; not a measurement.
{"property": "XPS core-level shifts at a defect", "host": "wurtzite GaN", "formula": "GaN", "space_group": "P6_3mc", "defect": "Be on a site of Ga next to S on a site of N", "symbol": "Be_Ga–S_N(0)", "charge": 0, "series": ["Core-level shifts of Be in wurtzite GaN", "Core-level shifts of S in wurtzite GaN", "Core-level shifts of the host's atoms around a guest on a site of Ga next to S on a site of N in wurtzite GaN"], "method": "Every value is calculated by DFT, and not measured, in the plane-wave PAW program VASP 6.6.1. The cell has 156 sites, on a lattice from r²SCAN in our DFT code, with one mean-value k-point, a cutoff of 410 eV, a finer grid for the density than usual and the PAW files Be_GW, Ga_d_GW, N and S_GW. The start is the lowest state of this charge in an earlier search of many sites, shapes and spins, in r²SCAN and HSE06. Its relaxation is in the meta-GGA r²SCAN, as a closed shell. That state's bonds, charges and core levels are used to choose at most three atoms, within 5.5 Å of the defect. On that structure, r²SCAN, the screened hybrid HSE06 and the GGA PBEsol give each one's binding energy as the difference of two total energies (ΔSCF), without and with a whole core hole. Its electron leaves the cell, the valence electrons relax, and the atoms and the other core electrons are held. The hole has no spin, and there is no spin–orbit coupling. Such an energy holds a constant of the PAW file, so only its shift is given, from a reference in the same supercell. Our own code aligns each cell with the perfect one by its far atoms' core levels, and takes out the potential of a charged defect's images, as Kumagai and Oba's point charges (Phys. Rev. B 89, 195205) in the crystal's calculated static permittivity. Bader charges are from critic2, with the smooth valence density summed in the whole density's basins, so they can differ from all-electron ones. The warm-ups start from neutral atoms' density, which in a charged cell draws a harmless warning from VASP's mixer (BRMIX).", "definitions": "A positive shift is to a higher binding energy. It's that between two peaks of one sample, with one Fermi level, in the limit of few defects. A defect that moves the Fermi level also moves all the peaks together, which isn't counted. A charged defect's own potential is counted, with no screening by free carriers or by a nearby defect of the other sign. The initial-state part is from the Kohn–Sham core level in the ground state, and the screening part is the rest, which is negative where the electrons screen the hole better than at the reference. The final state is the one that an SCF with a closed shell reached, and there are no satellites, widths or intensities. Few atoms lie beside a dilute defect, so a shift doesn't show that its peak could be seen. A small v is a vacancy.", "lab_check": "This method missed its lab check, whose mark was a mean miss of 25%. On 36 shifts of a host's atom with one or two known bonds changed, r²SCAN's mean miss was 0.63 eV, or 56% of the measured shifts' mean size (59% in HSE06 and 52% in PBEsol). Of the 34 that were measured at 0.3 eV or more, it gave 33 the right sign and 1 almost no shift, but it gave the smaller shift of Si–H in silicon the wrong sign. All are lines of O, C, Si, Ge or As, so no metal's line was checked, and none was measured at a lone defect in a bulk crystal. They are of the same bond at a surface, at an interface or in a film, where its strain, screening and charge differ. Our shift was too large in 13 of the 14 where our defect was charged (mostly O–H), and too small in 15 of the 22 where it was neutral. On 6 shifts between two forms of a guest, mostly in heavily doped or implanted samples, r²SCAN's mean miss was 2.55 eV (89%), with every sign right. Most of that miss is from two shifts in SiO₂ between forms of opposite charge, which it made about 2.5 times too large.", "known_error": "In our tests in r²SCAN, a cell about twice as large moved 35 shifts at 16 charged defects by a mean 0.02 eV (1.5% of their mean size) and at most 0.08, and 12 shifts at 6 neutral ones by a mean 0.04 eV (6%) and at most 0.15, at a deep defect in silicon. A cutoff of 600 eV with harder PAW files for the light elements moved 20 shifts by a mean 0.01 eV (0.7%). Like atoms' core levels in the perfect cells differ by up to 0.04 eV, and mostly by under 0.01, so a shift of under 0.1 eV means little. Searching 61 defects again, with three times the random moves, found a lower state at 7 of their 183 stable charges (4%).", "notes": ["For Be 1s, r²SCAN's initial-state shifts are rough, and so are its screening parts. The whole shifts aren't affected.", "In our tests on a few gas molecules, the frozen core of this PAW file for S made S 2p shifts about 6% larger than all-electron ΔSCF's in PySCF."], "lines": [{"line": "Be 1s", "atom": "Be1", "which": "the defect's own Be", "neighbours_in_r²SCAN": "3 N at 1.75 to 1.76 Å and 1 S at 2.14 Å", "Bader_charge_in_r²SCAN_e": 1.7, "against": "the line of Be_Ga(-1) in the same crystal", "shift_eV": {"r²SCAN": 0.43, "HSE06": 0.45, "PBEsol": 0.43}, "agreement_between_methods": "The three methods agree on the sign. They span 0.02 eV, or 5% of their mean size.", "alignment_and_images_included_in_r²SCAN_eV": 0.4, "reference_sites_in_r²SCAN": [{"neighbours": "4 N at 1.82 to 1.83 Å", "Bader_charge_e": 1.71}]}, {"line": "S 2p", "atom": "S2", "which": "the defect's own S", "neighbours_in_r²SCAN": "1 Be at 2.14 Å and 3 Ga at 2.24 to 2.25 Å", "Bader_charge_in_r²SCAN_e": -1.1, "against": "the line of S_N(+1) in the same crystal", "shift_eV": {"r²SCAN": -0.74, "HSE06": -0.76, "PBEsol": -0.7}, "agreement_between_methods": "The three methods agree on the sign. They span 0.06 eV, or 8% of their mean size.", "parts_in_r²SCAN_eV": {"initial_state": -0.79, "screening": 0.05}, "alignment_and_images_included_in_r²SCAN_eV": -0.39, "reference_sites_in_r²SCAN": [{"neighbours": "4 Ga at 2.25 to 2.27 Å", "Bader_charge_e": -1.02}]}, {"line": "Ga 2p", "atom": "Ga7", "which": "the Ga whose bonds the defect changes most, or one of several such, which is on or near a site of its own, 2.2 Å from the nearest part of the defect", "neighbours_in_r²SCAN": "3 N at 1.91 to 1.92 Å and 1 S at 2.24 Å", "Bader_charge_in_r²SCAN_e": 1.54, "against": "the line of Ga in the perfect crystal", "shift_eV": {"r²SCAN": 0.29, "HSE06": 0.29, "PBEsol": 0.27}, "agreement_between_methods": "The three methods agree on the sign. They span 0.02 eV, or 7% of their mean size.", "parts_in_r²SCAN_eV": {"initial_state": 0.41, "screening": -0.12}, "alignment_and_images_included_in_r²SCAN_eV": 0.01, "reference_sites_in_r²SCAN": [{"neighbours": "4 N at 1.95 Å", "Bader_charge_e": 1.61}]}], "structure_in_r²SCAN": {"shape": "One Be lies 0.34 Å from a 4-fold site of Ga, with 3 N at 1.75 to 1.76 Å and 1 S at 2.14 Å. One S lies on a 4-fold site of N, with 1 Be at 2.14 Å and 3 Ga at 2.24 to 2.25 Å. Those two atoms are 2.14 Å apart.", "largest_force_eV_per_Å": 0.02, "triplet_above_the_closed_shell_at_this_structure_and_k_point_eV": 3.16, "nearest_and_most_shifted_atoms": {"columns": "atom, x, y and z (Å from the defect's middle), Bader charge (e), and initial-state shift (eV; Be 1s, Ga 2p, N 1s and S 2p) from its own site in the perfect crystal, or for one of the defect's own atoms from its reference", "rows": ["Be1 -0.001 -1.007 0.366 +1.70 +0.44", "S2 0.001 1.007 -0.366 -1.10 -0.79", "N3 1.493 -1.603 -0.334 -1.75 -0.43", "N4 -1.495 -1.601 -0.336 -1.75 -0.43", "N5 -0.001 -0.738 2.107 -1.75 -0.45", "Ga6 1.783 2.178 0.327 +1.54 +0.41", "Ga7 -1.784 2.175 0.327 +1.54 +0.41", "Ga8 -0.002 1.148 -2.615 +1.55 +0.38", "Ga9 -1.584 -3.440 0.248 +1.61 -0.16", "Ga10 1.589 -3.444 0.247 +1.61 -0.16", "Ga11 1.570 -1.610 2.817 +1.61 -0.15", "Ga12 -1.572 -1.606 2.819 +1.61 -0.15", "Ga13 1.558 -1.600 -2.286 +1.61 -0.06", "Ga14 3.116 -0.701 0.252 +1.61 -0.05", "Ga15 -3.118 -0.698 0.254 +1.61 -0.05", "Ga16 -1.563 -1.598 -2.288 +1.61 -0.06", "N17 -1.609 3.943 -0.396 -1.61 +0.16"]}, "references": {"Be_Ga(-1)": "One Be lies on a 4-fold site of Ga, with 4 N at 1.82 to 1.83 Å.", "S_N(+1)": "One S lies on a 4-fold site of N, with 4 Ga at 2.25 to 2.27 Å."}, "primitive_cell_Å": ["3.1839 0.0000 0.0000", "-1.5920 2.7574 0.0000", "0.0000 0.0000 5.1846"], "supercell_matrix": [[3, -1, 1], [-2, -3, 2], [1, -2, -2]], "nearest_image_Å": 12.6}, "run_times": ["r²SCAN relaxation in VASP, with core levels and a triplet's single point, 3 runs (156 atoms): 1,068 to 1,626 s each on 16 vCPUs (AMD EPYC).", "r²SCAN relaxation of the perfect cell in VASP, with core levels (156 atoms): 701 s on 16 vCPUs (AMD EPYC).", "r²SCAN single point in VASP, and its Bader charges in critic2, 4 runs (156 atoms): 447 to 653 s each on 16 vCPUs (AMD EPYC, Intel Xeon).", "r²SCAN single points without a core hole and with each, in VASP, from a semilocal warm-up, 5 runs (156 atoms): 855 to 1,410 s each on 16 vCPUs (AMD EPYC, Intel Xeon).", "HSE06 single point without a core hole, in VASP, from a semilocal warm-up, 4 runs (156 atoms): 2,185 to 3,015 s each on 16 vCPUs (AMD EPYC, Intel Xeon).", "HSE06 single point with a core hole, in VASP, from a semilocal warm-up, 7 runs (156 atoms): 1,786 to 4,526 s each on 16 vCPUs (AMD EPYC, Intel Xeon).", "PBEsol single points without a core hole and with each, in VASP, from a semilocal warm-up, 5 runs (156 atoms): 486 to 920 s each on 16 vCPUs (AMD EPYC).", "PBEsol single point without a core hole, in VASP, from a semilocal warm-up (156 atoms): 181 s on 16 vCPUs (Intel Xeon)."]}